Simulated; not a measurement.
{"material": "amorphous C₆₈H₃₂ at 1.887 g/cm³", "family": "covalent amorphous films", "design": {"base": "C", "second": "H", "second_percent": 32, "third": null, "third_percent": 0, "fourth": null, "fourth_percent": 0, "packing": 69}, "nominal_atomic_percent": {"C": 68.0, "H": 32.0}, "method": "One cell of this glass, which learned potentials quenched from the melt and DFT then relaxed. One cell's values scatter about the glass's. Springs hindered gas molecules from forming while it was hot, and where there is Si they also hinder any O from bonding to C or H. The density is an input. So fast a quench leaves far more dangling bonds than a real film has, and the composition may really crystallise or unmix. VASP then calculated the cells in r²SCAN+rVV10 at one k-point, without spin. A cell counts as relaxed if no force is over 0.15 eV/Å. A learned potential proposes how the ions follow a strain or a field, and directions in which it slides are pinned. That can leave one cell's modulus a fifth too high. The moduli are Voigt's averages, an upper bound. Neighbours are counted within 0.4 Å of the sum of their covalent radii but not across four-membered rings, and their means are over the atoms other than hydrogen. The mean bond length averages each kind of bond's median, and leaves out bonds to hydrogen. The formation energy is from the elements' crystals and molecules, whose runs had their own cutoff and k-meshes, with no correction. The electrons' responses are plain r²SCAN's. The spectrum is of independent electrons on a finer mesh, with the empty bands raised by HSE06's shift. The index is at 633 nm, from ε∞ in a finite field, with that spectrum's dispersion. A defect's absorption can pull a cell's index below √ε∞.", "check_against_measurements": {"summary": "Against measurements on deposited films, at their measured densities, this method's mean error, and its root-mean-square error in a change, were: Young's modulus 15% high and 31% (9 cases, and 4 with no value); index 31% high and 76% (10 cases, and 7 with no value); dielectric constant κ 4% low and 23% (13 cases, and 1 with no value). Over amorphous materials of all sorts, they were 1% high and 2% for 50 bond lengths, and 1% high and 13% for 53 coordination numbers. The index did no better than predicting no change. No formation energy or thermal conductivity was compared.", "properties": {"Young's modulus": {"bar": "missed, with an error in a change of 31%, against a bar of 22% and 143% for predicting no change", "least_change_taken_as_resolved": "37%"}, "dielectric constant κ": {"bar": "missed, with an error in a change of 23%, against a bar of 15% and 40% for predicting no change", "least_change_taken_as_resolved": "27%"}, "mean bond length": {"bar": "missed, with an error in a change of 2.7% among films, against a bar of 2% and 22% for predicting no change", "least_change_taken_as_resolved": "4%"}, "mean coordination number": {"bar": "missed, with an error in a change of 13% (15% among films), against a bar of 10% and 69% for predicting no change", "least_change_taken_as_resolved": "17%"}}, "failed": {"refractive index": "an error in a change of 76%, against a bar of 3.5% and 18% for predicting no change"}}, "atoms_in_the_cell": {"C": 89, "H": 42}, "density_g_per_cm3": 1.887, "youngs_modulus_gpa": 135.823, "mean_coordination": 3.258, "mean_bond_length_angstrom": 1.449, "formation_energy_ev_per_atom": 0.223, "pressure_gpa": 3.019, "bulk_modulus_gpa": 100.487, "shear_modulus_gpa": 53.276, "hse06_gap_between_levels_at_gamma_ev": 0.4, "failures": ["It gave no response to a field. Its gap in r²SCAN is under 0.25 eV, which is too narrow for a finite field."], "structure_from_the_learned_potential": {"cubic_cell_side_angstrom": 9.926, "positions_angstrom": {"C": [[9.234, 2.796, 2.949], [6.756, 5.504, 6.877], [1.898, 8.819, 1.8], [1.554, 6.371, 5.411], [3.892, 4.41, 3.131], [1.328, 1.021, 5.403], [5.952, 8.179, 2.825], [6.097, 9.037, 7.903], [7.063, 1.998, 2.964], [7.896, 5.476, 9.037], [6.807, 7.887, 7.69], [7.374, 8.764, 4.68], [2.612, 6.766, 3.034], [2.763, 2.203, 3.771], [7.879, 0.94, 2.186], [6.026, 4.573, 6.055], [0.731, 3.748, 0.148], [2.847, 3.435, 3.215], [1.434, 4.792, 5.454], [9.047, 4.547, 6.997], [2.803, 3.198, 8.672], [7.959, 0.605, 8.541], [1.523, 4.057, 1.373], [4.973, 8.979, 3.451], [0.079, 9.355, 8.559], [8.049, 2.7, 3.796], [0.3, 4.019, 4.893], [6.676, 0.471, 7.767], [1.409, 9.118, 8.143], [1.559, 8.68, 4.195], [0.441, 4.976, 9.147], [7.147, 7.988, 3.548], [5.549, 5.052, 9.828], [4.566, 4.7, 6.087], [1.536, 6.033, 9.266], [6.839, 6.68, 1.098], [3.457, 0.448, 1.062], [6.543, 3.519, 5.389], [1.293, 9.351, 2.936], [3.874, 3.614, 6.544], [1.514, 9.438, 5.366], [1.52, 4.346, 6.9], [2.678, 3.729, 7.323], [0.334, 4.555, 7.682], [7.896, 5.113, 7.645], [2.597, 7.602, 1.907], [8.061, 6.526, 1.82], [0.55, 3.134, 3.669], [8.159, 7.101, 3.138], [9.137, 5.932, 1.163], [9.001, 9.844, 7.707], [5.804, 0.683, 0.86], [4.139, 8.114, 7.022], [4.083, 6.019, 6.09], [2.844, 7.873, 6.631], [6.184, 6.756, 7.116], [2.82, 6.631, 6.046], [7.895, 3.366, 4.972], [2.188, 9.767, 0.613], [7.156, 0.493, 0.923], [4.914, 6.992, 6.626], [1.521, 3.722, 2.68], [4.676, 9.002, 7.917], [9.095, 5.518, 9.75], [0.579, 7.289, 6.174], [1.901, 7.213, 4.164], [5.211, 9.697, 4.623], [9.18, 6.844, 4.066], [1.557, 2.691, 9.322], [1.34, 1.735, 4.009], [9.05, 4.028, 5.59], [7.939, 9.695, 9.809], [0.469, 0.687, 3.142], [3.942, 3.209, 9.398], [8.556, 8.683, 5.453], [9.39, 9.231, 0.025], [9.389, 1.465, 2.197], [3.913, 9.534, 8.949], [4.51, 0.238, 0.238], [6.688, 5.782, 9.844], [2.482, 9.348, 9.09], [7.178, 0.494, 6.293], [6.472, 9.676, 5.2], [5.841, 7.497, 1.577], [3.714, 5.746, 3.071], [9.383, 7.59, 5.24], [1.561, 8.591, 6.649], [5.307, 3.747, 9.132], [8.502, 9.692, 6.43]], "H": [[1.871, 1.977, 0.135], [0.364, 1.217, 5.888], [4.788, 5.34, 0.621], [1.586, 6.384, 0.36], [4.654, 6.279, 3.076], [3.516, 0.932, 2.025], [9.691, 3.305, 0.373], [5.937, 1.237, 7.984], [9.772, 1.642, 1.199], [4.922, 4.086, 3.236], [8.211, 1.652, 8.753], [5.823, 2.863, 4.918], [9.841, 6.03, 3.832], [7.873, 7.858, 7.827], [2.515, 5.666, 8.968], [5.463, 1.268, 1.7], [0.154, 5.895, 1.686], [7.331, 1.538, 6.013], [9.007, 3.603, 2.233], [7.912, 0.042, 2.805], [3.593, 1.712, 4.254], [9.897, 9.729, 0.823], [3.989, 9.031, 3.023], [0.917, 2.189, 8.592], [0.206, 6.817, 7.078], [9.695, 0.361, 3.921], [2.504, 4.411, 1.073], [4.968, 7.647, 0.965], [2.068, 1.454, 6.083], [6.223, 1.565, 3.492], [2.344, 4.462, 4.973], [5.56, 3.809, 8.084], [4.401, 0.322, 5.078], [7.359, 8.809, 9.587], [4.45, 2.708, 6.708], [9.427, 8.174, 0.303], [6.024, 3.029, 9.559], [3.182, 7.304, 1.052], [1.298, 6.89, 8.653], [3.84, 2.809, 0.474], [6.664, 2.733, 2.248], [1.4, 0.577, 0.641]]}}, "structure_relaxed_by_dft": {"cubic_cell_side_angstrom": 9.926, "positions_angstrom": {"C": [[9.248, 2.797, 2.93], [6.764, 5.515, 6.887], [1.908, 8.81, 1.78], [1.56, 6.39, 5.415], [3.908, 4.407, 3.147], [1.337, 1.024, 5.403], [5.916, 8.175, 2.846], [6.103, 9.056, 7.901], [7.062, 2.014, 2.941], [7.909, 5.504, 9.033], [6.814, 7.891, 7.701], [7.354, 8.774, 4.691], [2.615, 6.765, 3.029], [2.782, 2.189, 3.763], [7.877, 0.948, 2.172], [6.036, 4.592, 6.046], [0.736, 3.731, 0.128], [2.865, 3.427, 3.211], [1.44, 4.806, 5.443], [9.051, 4.551, 6.988], [2.816, 3.178, 8.644], [7.961, 0.621, 8.561], [1.544, 4.032, 1.351], [4.941, 8.974, 3.479], [0.077, 9.365, 8.573], [8.053, 2.714, 3.767], [0.304, 4.035, 4.87], [6.677, 0.499, 7.773], [1.402, 9.15, 8.141], [1.559, 8.671, 4.18], [0.446, 4.974, 9.145], [7.114, 7.984, 3.566], [5.593, 4.981, 9.886], [4.569, 4.702, 6.088], [1.55, 6.025, 9.288], [6.821, 6.679, 1.108], [3.443, 0.477, 1.065], [6.546, 3.555, 5.344], [1.308, 9.347, 2.924], [3.88, 3.593, 6.512], [1.483, 9.43, 5.38], [1.536, 4.352, 6.883], [2.681, 3.7, 7.29], [0.339, 4.559, 7.673], [7.907, 5.134, 7.642], [2.611, 7.597, 1.89], [8.047, 6.517, 1.842], [0.563, 3.135, 3.655], [8.138, 7.104, 3.15], [9.126, 5.921, 1.183], [8.998, 9.847, 7.717], [5.799, 0.713, 0.846], [4.138, 8.118, 7.039], [4.072, 6.018, 6.117], [2.821, 7.844, 6.711], [6.178, 6.766, 7.141], [2.797, 6.603, 6.145], [7.898, 3.382, 4.943], [2.177, 9.775, 0.611], [7.151, 0.497, 0.919], [4.913, 7.008, 6.639], [1.544, 3.716, 2.663], [4.682, 9.02, 7.921], [9.097, 5.514, 9.758], [0.566, 7.294, 6.185], [1.895, 7.225, 4.15], [5.19, 9.709, 4.648], [9.167, 6.861, 4.08], [1.564, 2.677, 9.29], [1.35, 1.734, 4.006], [9.054, 4.034, 5.571], [7.929, 9.688, 9.816], [0.481, 0.687, 3.127], [3.957, 3.2, 9.373], [8.541, 8.698, 5.463], [9.376, 9.199, 0.038], [9.396, 1.466, 2.177], [3.908, 9.573, 8.941], [4.499, 0.276, 0.234], [6.69, 5.775, 9.856], [2.48, 9.373, 9.082], [7.175, 0.525, 6.306], [6.453, 9.699, 5.214], [5.822, 7.505, 1.572], [3.719, 5.746, 3.115], [9.362, 7.595, 5.256], [1.549, 8.599, 6.661], [5.336, 3.721, 9.114], [8.498, 9.708, 6.441]], "H": [[1.874, 1.948, 0.093], [0.39, 1.261, 5.911], [4.873, 5.196, 0.747], [1.587, 6.352, 0.396], [4.654, 6.296, 3.2], [3.504, 0.947, 2.036], [9.69, 3.284, 0.344], [5.93, 1.263, 7.995], [9.774, 1.635, 1.172], [4.939, 4.081, 3.266], [8.229, 1.667, 8.784], [5.823, 2.912, 4.856], [9.837, 6.05, 3.844], [7.88, 7.84, 7.856], [2.537, 5.663, 8.996], [5.465, 1.316, 1.68], [0.151, 5.912, 1.702], [7.348, 1.559, 6.007], [9.016, 3.604, 2.205], [7.9, 0.05, 2.799], [3.625, 1.664, 4.191], [9.872, 9.662, 0.868], [3.956, 9.038, 3.05], [0.919, 2.188, 8.55], [0.212, 6.827, 7.102], [9.691, 0.367, 3.897], [2.532, 4.364, 1.039], [4.974, 7.693, 0.928], [2.116, 1.428, 6.069], [6.222, 1.585, 3.478], [2.358, 4.489, 4.965], [5.575, 3.831, 8.066], [4.378, 0.328, 5.116], [7.334, 8.809, 9.586], [4.458, 2.686, 6.678], [9.404, 8.128, 0.273], [6.045, 2.965, 9.497], [3.195, 7.286, 1.035], [1.32, 6.898, 8.687], [3.853, 2.829, 0.464], [6.663, 2.745, 2.213], [1.366, 0.56, 0.65]]}}, "run_times": ["melt and quenches on learned NEPs in LAMMPS, and an anneal on PET-MAD-S 1.6, 6 runs (131 to 132 atoms): 4,534 to 11,107 s each on 4 vCPUs (AMD EPYC, Intel Xeon).", "r²SCAN+rVV10 relaxation in VASP, 5 runs (131 to 132 atoms): 330 to 842 s each on 16 vCPUs (AMD EPYC, Intel Xeon).", "a step, with no result, 3 runs: 70 to 73 s each on 16 vCPUs (AMD EPYC).", "r²SCAN+rVV10 elastic constants in VASP, 5 runs (131 to 132 atoms): 614 to 3,590 s each on 16 vCPUs (AMD EPYC, Intel Xeon).", "HSE06 levels in VASP, 3 runs (131 atoms): 116 to 245 s each on 16 vCPUs (AMD EPYC).", "r²SCAN optical spectrum in VASP, 3 runs (131 atoms): 331 to 605 s each on 16 vCPUs (AMD EPYC, Intel Xeon)."]}